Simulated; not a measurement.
{"material": "amorphous SiO₂/largely crystalline HfO₂ with an oxide layer of 75% Ce and 25% Tc", "family": "dipole layers between amorphous silica and largely crystalline hafnia", "design": {"dopant": "Ce", "codopant": "Tc", "share": 25}, "added_cations_1e14_per_cm2": {"Ce": 5.44, "Tc": 1.81}, "method": "Learned potentials made this structure. NEP89 quenched the two films, and PET-MAD relaxed them, and then, with every mass set to 25 u, melted the middle of the stack at 5000 K, held it at 3200 K for 4.5 ps, cooled it to 1400 K in 9 ps and then to 100 K, and relaxed it. r²SCAN at 500 eV (PAW, Γ point, dipole correction) then relaxed it for up to 12 steps, towards 0.12 eV/Å. Atoms tagged 0 stayed where the potentials put them, and those tagged 2 moved as one body. The undoped stacks' and crystalline oxides' values were calculated beforehand in the DFT code, with the same PAW files. A threshold shift is the vacuum step of a blank, which is the same stack with a layer of HfO₂, less this stack's. In trials with Tc alone, no chain of bonds joined the silica to the hafnia in 8 of 11 cells. The shift of such a cell is that of two separate faces with the oxide between them, and not of a bonded gate stack.", "check_against_measurements": "This method missed its check: for six elements, differences between mean shifts were 0.32 V off, where 0.25 was allowed and predicting no change gives 0.44. That supports a large change's direction, and not its size. The other quantities are unchecked. No measured shift was compared for Ce. No measured shift was compared for Tc.", "limits": "There is no silicon channel, gate metal or fixed charge, and the layer was put at the interface by hand. The potentials have no explicit long-range electrostatics. PET-MAD's energies favour large dipoles more than r²SCAN's do, so it probably exaggerates differences between layers. The slab's free faces can set its gap. The melt's height is fixed by an assumed volume for each oxide, which the added thickness mostly repeats.", "note": "This is one small glass. Its step scatters from glass to glass by 0.6 to 1.2 V, depending on the layer, so only the mean of many is a prediction. A state's shares are as the DFT code divides it among the atoms, and another division would give other shares.", "zero_of_the_shifts": "The blank only adds HfO₂ to HfO₂, which should shift nothing, yet its vacuum step lies 0.26 ± 0.05 V from that of the stack with no layer, for an unknown cause. So the zero of these shifts is unsure by about that much, and those from the blank were mostly more negative than the measured ones.", "threshold_shift_of_all_cells_V": {"mean": -0.52, "standard_error": 0.061, "cells": 114, "mean_from_the_stack_with_no_layer": -0.253}, "r2SCAN": {"vacuum_step_hafnia_less_silica_eV": -0.584, "slab_gap_eV": 1.072, "highest_filled_state_shares": {"Si": 0.0, "O": 0.95, "Hf": 0.05, "Ce": 0.0, "Tc": 0.0}, "lowest_empty_state_shares": {"Si": 0.0, "O": 0.06, "Hf": 0.0, "Ce": 0.91, "Tc": 0.03}, "threshold_shift_V": -0.896, "largest_force_left_eV_per_angstrom": 0.079, "dopants": {"Ce": {"effective_coordination_number": 4.66, "oxygen_bond_angstrom": 2.198, "share_of_its_oxygens_on_Si": 0.68, "share_of_its_oxygens_on_Hf": 0.24}, "Tc": {"effective_coordination_number": 4.12, "oxygen_bond_angstrom": 1.748, "share_of_its_oxygens_on_Si": 0.0, "share_of_its_oxygens_on_Hf": 0.44}}, "Si_O_Si_bridges": 36, "oxygens_on_one_Si": 24, "O_O_bonds": 0}, "structure_from_the_learned_potentials": {"cell_angstrom": [10.5, 10.5, 30.0], "elements": "Si O Si O O O O O O Si O O Si O O O Si O O O Si O O O Si O O O O O Si O Si Si Si Si Si Si O O O O O Si Si O O O Si O O Si O Si Si O O Si O Si O O O O Si O O O O O Si O O Hf O O O O O O O O Hf Hf O Hf O O Hf O O O O O O O O O Hf Hf Hf Hf Hf Hf Hf O Hf O O O O O Hf Hf Hf Hf O O O Hf O O O Hf O O O Hf O O O O O Hf Hf O O O O Hf O Hf O O Ce O Ce O Tc O O O Tc O O Ce O Ce O Ce O O O O O O O O Ce O O", "tags": "001010011000010001111111000001010000111000110110110101100110010001101110211221221112112121212112221212111221111211212211222211222212122112121221111111111111111111111111111", "positions_angstrom": [[4.132, 8.754, 5.815], [2.688, 8.373, 5.114], [2.296, 10.112, 13.683], [7.721, 10.191, 6.177], [3.903, 5.212, 17.996], [3.812, 10.216, 6.423], [1.936, 1.716, 5.934], [4.186, 2.514, 10.212], [6.08, 0.914, 12.523], [5.612, 3.394, 6.527], [0.353, 2.418, 8.024], [10.269, 0.332, 6.53], [8.254, 7.881, 8.351], [9.353, 2.905, 10.201], [8.756, 3.938, 7.786], [3.432, 5.638, 8.234], [9.342, 2.672, 8.617], [1.975, 3.625, 9.879], [0.221, 4.78, 11.524], [6.364, 1.256, 9.937], [3.532, 6.808, 17.784], [6.43, 3.96, 10.412], [8.394, 0.21, 11.216], [1.344, 6.154, 9.676], [0.407, 1.832, 6.485], [3.043, 1.366, 8.203], [9.001, 9.326, 8.334], [4.945, 4.82, 6.104], [0.233, 7.231, 5.435], [0.814, 10.006, 12.848], [9.237, 6.753, 5.874], [3.418, 7.747, 9.879], [8.638, 3.799, 6.159], [2.546, 6.866, 8.859], [3.883, 5.871, 6.679], [1.753, 7.31, 5.961], [1.637, 4.967, 10.75], [6.77, 0.266, 11.225], [1.769, 1.123, 10.43], [9.83, 2.774, 5.658], [2.514, 5.866, 5.783], [5.71, 3.415, 8.132], [8.222, 4.498, 12.156], [0.463, 2.839, 17.237], [7.04, 8.724, 5.957], [6.753, 2.706, 15.12], [1.575, 9.523, 15.06], [8.46, 1.379, 8.139], [5.686, 2.74, 9.65], [1.068, 1.297, 17.344], [4.424, 7.41, 6.703], [7.447, 7.758, 11.338], [5.634, 8.903, 5.153], [6.641, 4.72, 11.831], [9.539, 3.718, 11.68], [9.16, 6.843, 7.496], [8.917, 5.226, 5.446], [2.707, 2.171, 9.633], [8.015, 7.409, 9.851], [3.354, 1.25, 6.635], [6.888, 8.104, 7.479], [3.199, 9.021, 12.875], [7.098, 3.296, 5.862], [4.581, 2.198, 6.123], [8.854, 0.055, 7.289], [2.347, 7.289, 18.82], [6.406, 9.075, 11.21], [1.863, 7.658, 7.58], [6.46, 6.416, 11.682], [3.578, 9.318, 16.88], [4.198, 0.074, 17.661], [8.114, 7.74, 5.211], [9.122, 1.486, 24.832], [3.634, 3.307, 17.14], [10.295, 5.575, 16.832], [6.313, 1.484, 24.882], [9.123, 4.989, 24.83], [0.5, 10.048, 19.218], [1.383, 3.235, 23.071], [3.878, 8.485, 24.833], [8.01, 10.24, 19.44], [4.13, 1.409, 16.776], [1.633, 6.764, 20.646], [10.417, 10.233, 24.459], [7.609, 5.37, 17.257], [3.868, 3.308, 20.762], [3.873, 1.491, 24.828], [7.987, 3.048, 18.997], [7.75, 1.486, 23.359], [8.96, 7.34, 18.583], [3.914, 6.734, 22.874], [7.61, 1.161, 17.2], [9.128, 8.487, 24.833], [5.06, 7.296, 18.235], [0.042, 5.479, 20.375], [3.87, 4.989, 24.834], [6.312, 4.984, 24.884], [3.908, 3.242, 22.873], [7.62, 3.309, 16.77], [5.167, 6.735, 24.459], [1.376, 1.418, 19.484], [2.501, 4.987, 23.357], [6.834, 1.436, 19.493], [8.913, 6.63, 20.716], [5.908, 5.32, 18.662], [6.633, 3.236, 23.07], [10.42, 6.736, 24.455], [10.369, 1.426, 20.865], [7.028, 6.614, 19.742], [7.86, 1.727, 21.193], [5.861, 10.34, 15.33], [9.159, 3.234, 22.876], [9.272, 3.232, 20.597], [9.592, 9.932, 20.728], [7.75, 4.986, 23.359], [3.864, 10.17, 20.836], [9.162, 10.234, 22.875], [1.063, 4.986, 24.88], [8.014, 8.499, 21.174], [6.697, 8.568, 19.335], [1.062, 1.484, 24.886], [6.319, 8.487, 24.885], [6.636, 10.235, 23.067], [5.162, 3.236, 24.457], [8.606, 7.962, 12.423], [2.627, 8.568, 21.257], [6.638, 6.737, 23.072], [5.17, 10.234, 24.457], [1.386, 10.236, 23.071], [3.912, 10.232, 22.876], [0.003, 8.053, 20.856], [9.162, 6.737, 22.873], [5.098, 1.51, 20.489], [2.505, 8.487, 23.359], [2.499, 1.486, 23.36], [2.61, 1.442, 21.233], [8.158, 4.828, 21.274], [1.389, 6.737, 23.065], [3.085, 1.009, 13.785], [10.413, 3.234, 24.459], [2.637, 5.004, 21.206], [7.754, 8.486, 23.36], [1.069, 8.484, 24.882], [9.57, 3.037, 16.463], [2.569, 5.531, 14.604], [0.781, 6.682, 13.996], [10.061, 8.242, 14.072], [10.196, 8.207, 16.462], [9.078, 6.703, 16.907], [5.402, 4.366, 20.278], [8.546, 10.126, 15.055], [4.108, 6.619, 13.836], [7.297, 10.232, 16.21], [5.746, 3.445, 17.695], [0.195, 3.056, 18.891], [5.061, 2.213, 13.942], [2.926, 2.849, 19.038], [4.058, 7.395, 11.916], [3.102, 0.102, 18.934], [10.414, 0.768, 11.387], [1.677, 3.731, 16.616], [3.898, 3.855, 15.183], [9.992, 2.473, 12.586], [5.609, 4.086, 12.861], [2.811, 6.877, 16.338], [7.366, 8.747, 17.107], [5.678, 10.355, 18.299], [8.415, 6.952, 15.296], [1.459, 9.323, 17.234], [2.719, 5.485, 11.851], [5.409, 9.043, 20.649]]}, "structure_after_r2SCAN": {"cell_angstrom": [10.5, 10.5, 30.0], "elements": "Si O Si O O O O O O Si O O Si O O O Si O O O Si O O O Si O O O O O Si O Si Si Si Si Si Si O O O O O Si Si O O O Si O O Si O Si Si O O Si O Si O O O O Si O O O O O Si O O Hf O O O O O O O O Hf Hf O Hf O O Hf O O O O O O O O O Hf Hf Hf Hf Hf Hf Hf O Hf O O O O O Hf Hf Hf Hf O O O Hf O O O Hf O O O Hf O O O O O Hf Hf O O O O Hf O Hf O O Ce O Ce O Tc O O O Tc O O Ce O Ce O Ce O O O O O O O O Ce O O", "tags": "001010011000010001111111000001010000111000110110110101100110010001101110211221221112112121212112221212111221111211212211222211222212122112121221111111111111111111111111111", "positions_angstrom": [[4.132, 8.754, 5.815], [2.688, 8.373, 5.114], [2.223, 9.973, 13.59], [7.721, 10.191, 6.177], [3.87, 4.851, 17.915], [3.812, 10.216, 6.423], [1.936, 1.716, 5.934], [4.211, 2.485, 10.217], [6.004, 0.753, 12.364], [5.612, 3.394, 6.527], [0.353, 2.418, 8.024], [10.269, 0.332, 6.53], [8.254, 7.881, 8.351], [9.363, 2.864, 10.203], [8.756, 3.938, 7.786], [3.432, 5.638, 8.234], [9.342, 2.672, 8.617], [1.998, 3.598, 9.821], [0.268, 4.68, 11.522], [6.306, 1.113, 9.793], [3.545, 6.443, 17.633], [6.536, 3.785, 10.407], [8.357, 0.125, 11.099], [1.355, 6.144, 9.694], [0.407, 1.832, 6.485], [3.043, 1.366, 8.203], [9.001, 9.326, 8.334], [4.945, 4.82, 6.104], [0.233, 7.231, 5.435], [0.77, 9.84, 12.713], [9.237, 6.753, 5.874], [3.416, 7.769, 9.853], [8.638, 3.799, 6.159], [2.546, 6.866, 8.859], [3.883, 5.871, 6.679], [1.753, 7.31, 5.961], [1.659, 4.916, 10.716], [6.735, 0.136, 11.083], [1.799, 1.106, 10.457], [9.83, 2.774, 5.658], [2.514, 5.866, 5.783], [5.71, 3.415, 8.132], [8.258, 4.414, 12.18], [0.447, 2.462, 17.095], [7.04, 8.724, 5.957], [6.773, 2.372, 14.952], [1.492, 9.348, 14.938], [8.46, 1.379, 8.139], [5.703, 2.651, 9.607], [1.025, 0.908, 17.198], [4.424, 7.41, 6.703], [7.444, 7.638, 11.288], [5.634, 8.903, 5.153], [6.676, 4.591, 11.811], [9.57, 3.635, 11.685], [9.16, 6.843, 7.496], [8.917, 5.226, 5.446], [2.728, 2.143, 9.635], [8.068, 7.331, 9.826], [3.354, 1.25, 6.635], [6.888, 8.104, 7.479], [3.179, 8.913, 12.826], [7.098, 3.296, 5.862], [4.581, 2.198, 6.123], [8.854, 0.055, 7.289], [2.354, 6.951, 18.636], [6.393, 8.937, 11.105], [1.863, 7.658, 7.58], [6.48, 6.283, 11.601], [3.571, 8.976, 16.662], [4.194, -0.274, 17.454], [8.114, 7.74, 5.211], [9.129, 1.061, 24.654], [3.599, 2.98, 17.009], [10.36, 5.237, 16.802], [6.32, 1.058, 24.704], [9.13, 4.563, 24.652], [0.536, 9.652, 19.085], [1.39, 2.81, 22.893], [3.885, 8.059, 24.655], [8.044, 9.828, 19.213], [4.114, 1.089, 16.606], [1.643, 6.359, 20.471], [10.424, 9.808, 24.281], [7.669, 5.027, 17.104], [3.868, 2.903, 20.602], [3.88, 1.066, 24.65], [7.948, 2.635, 18.82], [7.757, 1.06, 23.182], [8.918, 7.039, 18.388], [3.921, 6.309, 22.696], [7.593, 0.806, 17.012], [9.135, 8.061, 24.655], [5.079, 6.922, 18.054], [0.052, 5.131, 20.13], [3.877, 4.563, 24.656], [6.319, 4.559, 24.706], [3.914, 2.816, 22.696], [7.615, 2.94, 16.607], [5.174, 6.31, 24.281], [1.369, 1.036, 19.343], [2.508, 4.561, 23.18], [6.834, 1.006, 19.318], [8.93, 6.229, 20.566], [5.892, 4.934, 18.539], [6.64, 2.81, 22.892], [10.426, 6.31, 24.277], [10.371, 1.021, 20.714], [7.06, 6.214, 19.555], [7.859, 1.277, 21.008], [5.844, 10.03, 15.102], [9.166, 2.809, 22.698], [9.238, 2.803, 20.43], [9.586, 9.526, 20.574], [7.756, 4.56, 23.181], [3.855, 9.757, 20.662], [9.169, 9.808, 22.697], [1.07, 4.56, 24.703], [8.014, 8.102, 20.984], [6.736, 8.167, 19.108], [1.069, 1.059, 24.708], [6.326, 8.061, 24.707], [6.643, 9.809, 22.889], [5.169, 2.81, 24.279], [8.565, 7.862, 12.394], [2.653, 8.156, 21.068], [6.645, 6.311, 22.895], [5.177, 9.808, 24.28], [1.393, 9.81, 22.893], [3.919, 9.807, 22.698], [0.012, 7.668, 20.711], [9.169, 6.311, 22.695], [5.091, 1.118, 20.273], [2.512, 8.061, 23.181], [2.506, 1.06, 23.182], [2.616, 1.028, 21.054], [8.179, 4.413, 21.088], [1.396, 6.312, 22.887], [2.958, 0.892, 13.692], [10.42, 2.809, 24.281], [2.63, 4.591, 21.022], [7.761, 8.06, 23.182], [1.076, 8.058, 24.704], [9.568, 2.689, 16.312], [2.681, 5.304, 14.352], [0.89, 6.509, 13.858], [10.108, 8.021, 13.985], [10.214, 7.87, 16.339], [9.095, 6.307, 16.764], [5.402, 3.976, 20.135], [8.529, 9.788, 14.902], [4.235, 6.5, 13.705], [7.242, 9.877, 16.026], [5.739, 3.137, 17.487], [0.172, 2.661, 18.747], [5.018, 2.02, 13.815], [2.911, 2.461, 18.88], [4.136, 7.347, 11.846], [3.114, -0.279, 18.739], [10.393, 0.676, 11.317], [1.663, 3.348, 16.493], [3.899, 3.595, 15.056], [10.02, 2.366, 12.559], [5.621, 3.965, 12.813], [2.871, 6.483, 16.168], [7.284, 8.345, 16.836], [5.704, 9.988, 18.016], [8.559, 6.538, 15.103], [1.454, 8.991, 17.122], [2.78, 5.381, 11.796], [5.442, 8.721, 20.381]]}, "run_times": ["melt and quench of 2 cells with the learned potential PET-MAD, 64 runs (171 atoms): 2,659 to 7,281 s each on 4 vCPUs (AMD EPYC, Intel Xeon).", "r²SCAN relaxation, 127 runs (171 atoms): 703 to 15,956 s each on 16 vCPUs (AMD EPYC, Intel Xeon).", "HSE06 single point, 4 runs (171 atoms): 905 to 3,491 s each on 16 vCPUs (AMD EPYC, Intel Xeon).", "r²SCAN relaxation, with no result as it passed its time limit: 21,604 s on 16 vCPUs (AMD EPYC)."]}